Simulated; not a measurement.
{"formula": "Sc4Ni2InGe4", "space_group": "C2/m", "property": "plasma frequency and Fermi velocity", "method": {"name": "r²SCAN", "program": "The DFT code and BoltzTraP2 26.3.1", "known_error": "In our tests on 28 metals, its plasma frequencies missed the measured ones by 13% in the median and were mostly too high, most of all in the magnets Fe and FeSn, at 1.7 and 2.6 times the measured."}, "notes": ["BoltzTraP2 interpolated the bands from 783 irreducible k-points. The sums over the Fermi surface are at 300 K, without spin–orbit coupling. The plasma frequency is Drude's, unscreened. All electrons are taken to have one mean free path λ, which isn't calculated. Correlations that make electrons heavier are left out."], "values": {"plasma_frequency_eV": 1.96, "rms_fermi_velocity_1e5_m_per_s": 3.13, "resistivity_times_mean_free_path_1e-16_ohm_m2": 43.5, "lowest_plasma_frequency_eV": 1.24, "highest_plasma_frequency_eV": 2.62, "resistivity_times_mean_free_path_along_best_axis_1e-16_ohm_m2": 26.3, "resistivity_times_mean_free_path_along_worst_axis_1e-16_ohm_m2": 93.7}, "structure": {"cell": {"a": 14.792, "b": 3.988, "c": 6.778, "beta": 107.97}, "sites": [["Sc", "4i", 0.3434, 0, 0.0674], ["Sc", "4i", 0.4111, 0, 0.6139], ["Ni", "4i", 0.2221, 0, 0.6172], ["In", "2a", 0, 0, 0], ["Ge", "4i", 0.0691, 0, 0.6594], ["Ge", "4i", 0.1972, 0, 0.2454]], "relaxed_in": "r²SCAN", "starting_structure": "a calculated one, made by putting other elements into a structure from the Materials Project or the Crystallography Open Database and relaxing it with the learned potential PET-OMat"}, "ground_state": {"method": "r²SCAN", "program": "dft", "energy_above_hull_meV_per_atom": 0, "magnetic_order": "none"}, "notes_on_the_results": {"notes": ["The plasma frequency is 2.62 eV along b, 1.79 at 11° from the normal to the bc plane and 1.24 at 11° from c, with a root mean square of 1.96. On their own k-mesh, these sums have 0.26 states per eV and atom at the Fermi level.", "The resistivity times λ is 26.3 × 10⁻¹⁶ Ω m² along b, 49.4 at 7° from the normal to the bc plane and 93.7 at 7° from c, with a harmonic mean of 43.5."]}, "run_times": {"this_property": ["r²SCAN single point with band energies, 5 runs (11 atoms, 240 k-points): from 15 s (bands at 121 k-points) to 31 s (bands at 320 k-points) on 16 vCPUs (AMD EPYC), summing to 1.9 min.", "BoltzTraP2, band interpolation and Boltzmann transport, 3 runs (11 atoms, 6 bands): from 3 s (121 irreducible k-points) to 7 s (783 irreducible k-points) on 4 vCPUs (AMD EPYC), summing to 14 s.", "Together these used 31 vCPU-minutes."]}}